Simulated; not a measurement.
{"formula": "Al4CO4", "space_group": "Cmc2_1", "property": "point defect", "of": {"defect": "N on O's site", "site": ["O", "4a", 0, 0.1952, 0.8448]}, "method": {"name": "HSE06 supercell at one k-point, with the atoms held where r²SCAN left them after a search in PBEsol, and corrected for its size", "program": "VASP 6.6.1, with our DFT code for the band gap and the permittivities, and pydefect 0.10.1 for the correction", "known_error": "Only two deep acceptors' levels were checked, which were 0.06 and 0.13 eV deeper than measured."}, "notes": ["Charges from +1 to −1 were calculated, in a supercell of 72 atoms whose images lie 10.3 Å apart. There, at one mean-value k-point, away from Γ, VASP relaxed nine defect structures with PBEsol, and then, with r²SCAN, the best at each charge that the defect held. A relaxation stops, often at its first step in the second functional, once it is predicted to gain under 4 meV more in the first or 8 meV in the second, and that gain is counted. One that runs out of steps may have up to 50 meV left. The size correction (after Kumagai and Oba) uses a static permittivity of 5.7 to 6.3 by axis. Of three sites it is on the one that is lowest at a charge of −1, by 0.16 and 0.54 eV in PBEsol. Its other charges were started only there, and on another site its levels may differ.", "Only the nearest neighbours are listed, so longer bonds may be left out.", "The remaining notes are on the crystal's structure and ground state.", "The gap in r²SCAN is typically 20 to 30% too narrow, by our tests."], "caution": "Some of these results are doubtful; see the notes after them.", "values": {"host_band_gap_eV": 5.18, "stable_charges": [1, 0, -1], "transition_levels": [{"charges": "+1/0", "above_valence_band_eV": 0.59, "below_conduction_band_eV": 4.59}, {"charges": "0/-1", "above_valence_band_eV": 2.2, "below_conduction_band_eV": 2.98}]}, "structure": {"cell": {"a": 5.738, "b": 8.539, "c": 9.095}, "sites": [["Al", "4a", 0, 0.0619, 0], ["Al", "4a", 0, 0.3986, 0.0804], ["Al", "8b", 0.2288, 0.3359, 0.7904], ["C", "4a", 0, 0.1952, 0.1747], ["O", "4a", 0, 0.1952, 0.8448], ["O", "4a", 0, 0.4418, 0.7008], ["O", "8b", 0.2449, 0.0652, 0.4661]], "relaxed_in": "r²SCAN", "starting_structure": "a measured one from the Crystallography Open Database"}, "ground_state": {"method": "r²SCAN", "program": "our DFT code", "energy_above_hull_meV_per_atom": 0, "magnetic_order": "none"}, "notes_on_the_results": {"notes": ["VASP then ran HSE06 on three of the defect's structures and on the perfect cell, with the atoms held. Those are the states that were stable in r²SCAN or might become so, and the hybrid hasn't tested any other charge. The valence-band top is the perfect cell's highest level, moved by r²SCAN's step from its k-point to the true top, and the gap of 5.2 eV is HSE06's by our DFT code.", "As the Fermi level rises through the gap, the defect's charge goes from +1 to 0, then −1. (+1/0) lies 0.59 eV above the valence-band top and 4.59 eV below the conduction-band bottom. (0/−1) lies 2.20 eV above the valence-band top and 2.98 eV below the conduction-band bottom.", "Counting from the valence-band top, the study from r²SCAN's energies, in the same gap, has (+1/0) at 0.53 eV; (0/−1) at 2.30 eV.", "At a charge of −1, it has 3 Al at 1.79 to 1.83 Å, where O had 3 Al at 1.81 to 1.85 Å. At a charge of 0, with one unpaired electron and 74% of the atoms' spin on one N, it has 3 Al at 1.84 to 1.90 Å, where O had 3 Al at 1.81 to 1.85 Å. At a charge of +1, it has 4 Al at 1.81 to 2.09 Å and 1 C at 1.92 Å, where O had 3 Al at 1.81 to 1.85 Å, and lies 0.9 Å off the site.", "In the study in r²SCAN, the last hole at a charge of +1 is bound hardly more deeply, if at all, than one that traps itself in the perfect crystal, which gains 0.84 eV with its self-interaction avoided. So it may belong or pass to the host, and that charge may not be stable. HSE06 often makes so wide a gap too narrow, by a few tenths of an eV or, in the widest, by over 2 eV, so levels may lie further from one edge or both than is given, and one just inside the true gap may be missed."]}, "run_times": {"this_property": ["Our DFT code, r²SCAN single point (18 atoms, 48 k-points): 21 s on 4 vCPUs (Intel Xeon).", "Our DFT code, HSE06 single point with band energies (18 atoms, 32 k-points, bands at 2 k-points): 55 s on 16 vCPUs (Intel Xeon).", "Our DFT code, r²SCAN single point with band energies (18 atoms, 108 k-points, bands at 4 k-points): 9 s on 4 vCPUs (AMD EPYC).", "Our DFT code, r²SCAN DFPT Γ-point phonons, permittivity and Born charges with their ground state (18 atoms, 48 k-points, further k-points of its own for the field's response): 18 s on 16 vCPUs (AMD EPYC).", "pydefect, finite-size charge corrections, 10 runs: 2 to 3 s each on 4 vCPUs (AMD EPYC), summing to 26 s.", "Its runs, timed or not, include those on the perfect crystal, and the semilocal search for the defect's structures."]}}